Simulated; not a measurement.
{"formula": "Mn3Fe4V6O24", "space_group": "P-1", "property": "electronic permittivity and Born charges", "method": {"name": "HSE06 perturbation theory, with the ions held, on the structure from r²SCAN+U (U = 1.7 eV on Mn, 2.5 eV on Fe and 1 eV on V), in its magnetic order", "program": "dft", "known_error": "In our tests of HSE06 on 15 magnetic insulators, beside four in which it gave no value or didn't finish, the electronic permittivity was typically 6% from the measured one, and no crystal's mean error was much over 10%, except in two compounds of Eu, whose values were 20 and 51% too high."}, "notes": ["The indices and the reflectance, at normal incidence, hold well below the gap and above the vibrations, and the polarisability is by Clausius and Mossotti's relation. A single permittivity is a mean over directions, and the single index and the reflectance follow from the mean electronic permittivity. The principal indices are listed lowest first, and the birefringence is their spread.", "Tensors have x along a and y in the plane of a and b, and a Born tensor is that of the atom at its site's listed position, with a row for each direction of the field. An element's sites are numbered in the structure's order.", "The structure's stability wasn't tested in HSE06.", "The remaining notes are on the crystal's structure and ground state.", "In our tests on oxides, the gap in r²SCAN with a U missed measured ones by 0.5 eV on average, and was about as often too wide as too narrow.", "r²SCAN+U can choose the wrong magnetic order, or give one to a crystal that really has none."], "caution": "Some of these results are doubtful; see the notes after them.", "structure": {"cell": {"a": 6.695, "b": 8.166, "c": 9.799, "alpha": 105.54, "beta": 106.14, "gamma": 102.47}, "sites": [["Mn", "1a", 0, 0, 0], ["Mn", "2i", 0.2856, 0.8049, 0.2942], ["Fe", "2i", 0.0461, 0.7102, 0.519], ["Fe", "2i", 0.3793, 0.455, 0.1083], ["V", "2i", 0.1026, 0.592, 0.8332], ["V", "2i", 0.2206, 0.1558, 0.7708], ["V", "2i", 0.3966, 0.2337, 0.3694], ["O", "2i", 0.0119, 0.2116, 0.6606], ["O", "2i", 0.0699, 0.5509, 0.6428], ["O", "2i", 0.1303, 0.5319, 0.1523], ["O", "2i", 0.13, 0.8023, 0.9161], ["O", "2i", 0.1824, 0.9395, 0.6906], ["O", "2i", 0.2168, 0.2038, 0.9558], ["O", "2i", 0.2366, 0.2873, 0.4684], ["O", "2i", 0.2559, 0.0246, 0.2342], ["O", "2i", 0.3317, 0.5356, 0.9226], ["O", "2i", 0.3561, 0.7624, 0.5043], ["O", "2i", 0.441, 0.3761, 0.2754], ["O", "2i", 0.4687, 0.2703, 0.7716]], "relaxed_in": "r²SCAN+U (U = 1.7 eV on Mn, 2.5 eV on Fe and 1 eV on V)", "starting_structure": "a calculated one from the Materials Project"}, "values": {"electronic_permittivity": 4.55, "refractive_index": 2.13, "principal_refractive_indices": [2.101, 2.136, 2.159], "birefringence": 0.058, "reflectance_below_the_gap": 0.131, "electronic_polarisability_Å3_per_formula_unit": 60.9, "electronic_permittivity_tensor": [[4.65, 0.01, -0.05], [0.01, 4.55, -0.05], [-0.05, -0.05, 4.44]], "born_charges_e": [{"site": "Mn1", "mean": 2.73, "tensor": [[2.42, 0.07, -0.06], [-0.3, 2.94, 0.32], [-0.58, -0.47, 2.84]]}, {"site": "Mn2", "mean": 2.54, "tensor": [[2.83, -0.13, -0.01], [-0.13, 2.67, -0.01], [-0.09, -0.11, 2.11]]}, {"site": "Fe1", "mean": 4.73, "tensor": [[5.11, -0.19, -0.24], [0.03, 4.47, 0.43], [-0.25, -0.03, 4.63]]}, {"site": "Fe2", "mean": 4.52, "tensor": [[4.41, 0.28, 0.02], [0.21, 4.32, -1.08], [0.15, 0.15, 4.83]]}, {"site": "V1", "mean": 4.43, "tensor": [[4.86, -0.36, -0.08], [-0.38, 3.95, -0.4], [0.04, -0.13, 4.49]]}, {"site": "V2", "mean": 4.52, "tensor": [[4.25, 0.22, 0.06], [0.22, 4.68, 0.31], [0.41, 0.16, 4.62]]}, {"site": "V3", "mean": 4.47, "tensor": [[4.86, -0.05, 0.07], [0.14, 4.45, -0.25], [-0.1, -0.71, 4.11]]}, {"site": "O1", "mean": -2.33, "tensor": [[-2.49, 0.86, -0.91], [0.78, -1.9, 0.99], [-1.21, 1.27, -2.59]]}, {"site": "O2", "mean": -2.47, "tensor": [[-1.07, 0.26, 0.75], [-0.07, -2.11, 0.58], [0.58, 0.38, -4.23]]}, {"site": "O3", "mean": -2.18, "tensor": [[-3.58, -1.14, 0.34], [-0.93, -1.89, -0.07], [0.27, -0.11, -1.07]]}, {"site": "O4", "mean": -1.63, "tensor": [[-1.06, 0.78, 0.42], [0.84, -2.53, -0.92], [0.54, -1.02, -1.3]]}, {"site": "O5", "mean": -2.06, "tensor": [[-0.88, 0.24, 0.17], [0.43, -3.61, -1.87], [0.2, -1.54, -1.67]]}, {"site": "O6", "mean": -2.21, "tensor": [[-1.19, -0.29, 0.68], [-0.31, -1.49, -0.09], [0.88, -0.27, -3.95]]}, {"site": "O7", "mean": -2.21, "tensor": [[-4.38, 0.14, 1.4], [-0.14, -0.83, -0.06], [1.46, -0.04, -1.43]]}, {"site": "O8", "mean": -1.82, "tensor": [[-1.0, -0.08, -0.3], [-0.09, -2.61, -1.09], [-0.31, -0.72, -1.86]]}, {"site": "O9", "mean": -2.62, "tensor": [[-3.83, 1.04, -1.11], [0.85, -1.96, 1.1], [-1.0, 0.82, -2.08]]}, {"site": "O10", "mean": -2.41, "tensor": [[-3.77, 0.28, -1.57], [0.51, -1.14, 0.43], [-1.31, 0.55, -2.31]]}, {"site": "O11", "mean": -2.37, "tensor": [[-0.9, -0.51, 0.37], [-0.39, -3.6, 2.27], [0.23, 2.15, -2.61]]}, {"site": "O12", "mean": -2.26, "tensor": [[-3.36, -1.4, -0.03], [-1.43, -2.33, -0.43], [-0.2, -0.58, -1.1]]}]}, "ground_state": {"method": "r²SCAN+U", "program": "dft", "energy_above_hull_meV_per_atom": 0, "magnetic_order": "antiferromagnetic"}, "notes_on_the_results": {"notes": ["Where the gap without exact exchange is narrow or closed, as it is here, HSE06's electronic permittivity can be far off."]}, "run_times": {"this_property": ["HSE06 single point (74 atoms, 12 k-points, spin-polarised): 4.4 min on 16 vCPUs (Intel Xeon).", "HSE06 DFPT permittivity and Born charges with their ground state (74 atoms, 12 k-points, further k-points of its own for the field's response, spin-polarised): 54 min on 32 vCPUs (AMD EPYC).", "Together these used 30 vCPU-hours."]}}